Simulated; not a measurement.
{"formula": "Cs3Ta2S11", "space_group": "P2_1/c", "property": "orbital make-up of the electronic states", "method": {"name": "r²SCAN+rVV10, with Löwdin's projections of the states", "program": "our DFT code", "known_error": "In our tests on 61 crystals, our DFT code and VASP agreed within 0.05 eV on a centre and 1 point on a share nine times in ten, but another choice of orbitals often changes a share by 10 to 60% of itself, and typically moves a centre by 0.1 eV, or by 0.3 for an early metal's d and 0.7 for a metal's p."}, "notes": ["Our DFT code projects the states on free atoms' orbitals, made orthogonal by Löwdin's method, and our own script averages over energy, so counts and shares are approximate.", "A shell's centre is the mean energy of the middle 80% of its filled states, over all its element's atoms, and its marks are the means around their 10% and 90% points. Its count includes its share of the bonds, so a formally empty shell has one too.", "Energies are from the valence-band top, and states are counted down to −17 eV. A shell may have gaps between its marks, so its centre is a mean and needn't be a level. Weight in a distant band can pull a mark far out, and the centre too.", "The shares of the highest filled and the lowest empty state are means over any states that are degenerate with them. Those within 0.3 eV can differ, since a flatter band nearby can outweigh that state.", "The rest of the states lies in shells that aren't named, such as most elements' outer s, or in no orbital, as between the atoms. Most metals' empty p shells aren't projected on, so their neighbours' counts and shares take in part of that weight.", "The empty d shell of Cs isn't projected on, so the other atoms' shares take in part of that weight.", "These states are calculated without spin–orbit coupling, which would split Cs 5p and Ta 5d.", "The remaining notes are on the crystal's structure and ground state.", "The gap in r²SCAN+rVV10 is typically 20 to 30% too narrow, by our tests."], "structure": {"cell": {"a": 12.031, "b": 8.124, "c": 19.533, "beta": 103.65}, "sites": [["Cs", "4e", 0.0075, 0.1788, 0.3374], ["Cs", "4e", 0.229, 0.1846, 0.1212], ["Cs", "4e", 0.4598, 0.1505, 0.3562], ["Ta", "4e", 0.1952, 0.7264, 0.9953], ["Ta", "4e", 0.2892, 0.6369, 0.3437], ["S", "4e", 0.0019, 0.124, 0.5138], ["S", "4e", 0.0816, 0.5203, 0.4566], ["S", "4e", 0.1077, 0.7279, 0.8446], ["S", "4e", 0.2069, 0.613, 0.784], ["S", "4e", 0.2288, 0.0734, 0.7714], ["S", "4e", 0.2532, 0.0518, 0.4712], ["S", "4e", 0.2532, 0.7452, 0.6114], ["S", "4e", 0.2537, 0.5023, 0.4543], ["S", "4e", 0.3686, 0.6351, 0.9619], ["S", "4e", 0.4734, 0.7077, 0.3191], ["S", "4e", 0.4834, 0.5658, 0.4094]], "relaxed_in": "r²SCAN+rVV10", "starting_structure": "a measured one from the Crystallography Open Database"}, "values": {"filled_shells": {"Cs 5p": {"electrons_per_atom": 6.0, "centre_eV": -7.97, "lower_mark_eV": -8.2, "upper_mark_eV": -7.5}, "Ta 5d": {"electrons_per_atom": 3.7, "centre_eV": null, "lower_mark_eV": null, "upper_mark_eV": -1.6}, "S 3p": {"electrons_per_atom": 4.4, "centre_eV": -2.99, "lower_mark_eV": -6.3, "upper_mark_eV": -0.7}}, "shares_within_0.3_eV_of_the_valence_band_top_percent": {"S 3p": 94, "Ta 5d": 2, "the rest": 4}, "shares_within_0.3_eV_of_the_conduction_band_bottom_percent": {"S 3p": 59, "Ta 5d": 24, "the rest": 17}, "shares_of_the_highest_filled_state_percent": {"S 3p": 95, "Ta 5d": 2, "the rest": 3}, "shares_of_the_lowest_empty_state_percent": {"S 3p": 70, "Ta 5d": 10, "the rest": 20}}, "ground_state": {"method": "r²SCAN+rVV10", "program": "our DFT code", "energy_above_hull_meV_per_atom": 0, "magnetic_order": "none"}, "notes_on_the_results": {"notes": ["Part of Ta 5d lies far down, among the s bands, which pull its lower mark down to −10.8 eV, and can pull its centre too, which comes out at −3.70 eV, so neither is given as a value.", "The highest energy at which Cs 5p holds most of the states is −7.73 eV, and the next band begins 1.55 eV above that."]}, "run_times": {"this_property": ["Our DFT code, r²SCAN+rVV10 single point with density of states (64 atoms, 3×3×3 k-mesh, 105-point k-mesh for the density of states): 11 min on 16 vCPUs (Intel Xeon)."]}}